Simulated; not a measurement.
{"formula": "CaLa3Pd12", "space_group": "P4/mmm", "property": "plasma frequency and Fermi velocity", "method": {"name": "r²SCAN", "program": "The DFT code and BoltzTraP2 26.3.1", "known_error": "In our tests on 28 metals, its plasma frequencies missed the measured ones by 13% in the median and were mostly too high, most of all in the magnets Fe and FeSn, at 1.7 and 2.6 times the measured."}, "notes": ["BoltzTraP2 interpolated the bands from 507 irreducible k-points. The sums over the Fermi surface are at 300 K, without spin–orbit coupling. The plasma frequency is Drude's, unscreened. All electrons are taken to have one mean free path λ, which isn't calculated. Correlations that make electrons heavier are left out."], "structure": {"cell": {"a": 4.185, "c": 16.63}, "sites": [["Ca", "1a", 0, 0, 0], ["La", "1b", 0, 0, 0.5], ["La", "2g", 0, 0, 0.2447], ["Pd", "1c", 0.5, 0.5, 0], ["Pd", "1d", 0.5, 0.5, 0.5], ["Pd", "2h", 0.5, 0.5, 0.2484], ["Pd", "4i", 0, 0.5, 0.1216], ["Pd", "4i", 0, 0.5, 0.3738]], "relaxed_in": "r²SCAN", "starting_structure": "a calculated one from the Alexandria database"}, "values": {"plasma_frequency_eV": 4.01, "rms_fermi_velocity_1e5_m_per_s": 6.51, "resistivity_times_mean_free_path_1e-16_ohm_m2": 20.8, "lowest_plasma_frequency_eV": 3.94, "highest_plasma_frequency_eV": 4.04, "resistivity_times_mean_free_path_along_best_axis_1e-16_ohm_m2": 18.9, "resistivity_times_mean_free_path_along_worst_axis_1e-16_ohm_m2": 26.4}, "ground_state": {"method": "r²SCAN", "program": "dft", "energy_above_hull_meV_per_atom": 16, "magnetic_order": "none"}, "notes_on_the_results": {"notes": ["The plasma frequency is 4.04 eV in the ab plane and 3.94 along c, with a root mean square of 4.01. On their own k-mesh, these sums have 0.26 states per eV and atom at the Fermi level.", "The resistivity times λ is 18.9 × 10⁻¹⁶ Ω m² in the ab plane and 26.4 along c, with a harmonic mean of 20.8."]}, "run_times": {"this_property": ["r²SCAN single point with band energies, 7 runs (16 atoms, 196 k-points): from 17 s (bands at 40 k-points) to 61 s (bands at 320 k-points) on 16 vCPUs, summing to 5.1 min.", "BoltzTraP2, band interpolation and Boltzmann transport, 4 runs (16 atoms): from 8 s (9 bands, 84 irreducible k-points) to 11 s (10 bands, 507 irreducible k-points) on 4 vCPUs (AMD EPYC), summing to 38 s.", "Together these used 84 vCPU-minutes."]}}